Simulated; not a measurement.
{"formula": "YSc5Ni4", "space_group": "P4/mmm", "property": "relaxed structure and formation energy", "method": {"name": "r²SCAN", "program": "dft", "known_error": "On alloys and other crystals with few anions or none in our tests, it missed measured formation enthalpies by 0.05 eV per atom and volumes by 1.5% on average. Its competing phases and elements may have used any of our builds. Put on one zero, their energies agreed within 0.13 meV per atom in nine of ten, but about one magnetic run in fifty ended in another state."}, "notes": ["A learned potential took the relaxation's first steps, and DFT finished it. No distortion of lower symmetry was looked for, except any that an order of spins or orbitals brings, so the crystal may be unstable against one.", "The hull is built from a list of measured and predicted phases of these elements, in the same method. Most of those were relaxed by a learned potential and then loosely by DFT, which in a few left the potential's cell as it was.", "In our tests the cohesive energies of 22 transition metals missed by 0.4 eV per atom on average, and a compound carries its elements' errors in proportion.", "The states at the Fermi level are averaged over about 0.1 eV.", "A label such as Sc1 counts that element's sites, in the structure's order.", "The formation energy is relative to hcp Y (ferromagnetic in r²SCAN, unlike the real metal; the moments lower that metal by about 40 meV per Y atom), hcp Sc (ferromagnetic in r²SCAN, unlike the real metal; the moments lower that metal by about 40 meV per Sc atom) and ferromagnetic fcc Ni.", "Our list of phases has no other structure of this formula, so none was compared."], "structure": {"cell": {"a": 3.176, "c": 17.992}, "sites": [["Y", "1a", 0, 0, 0], ["Sc", "1d", 0.5, 0.5, 0.5], ["Sc", "2h", 0.5, 0.5, 0.1553], ["Sc", "2h", 0.5, 0.5, 0.3268], ["Ni", "2g", 0, 0, 0.2392], ["Ni", "2g", 0, 0, 0.4136]], "relaxed_in": "r²SCAN", "before_relaxation": {"source": "a calculated one from the Alexandria database", "space_group": "P4/mmm", "cell": {"a": 3.207, "c": 17.82}, "sites": [["Y", "1a", 0, 0, 0], ["Sc", "1d", 0.5, 0.5, 0.5], ["Sc", "2h", 0.5, 0.5, 0.1502], ["Sc", "2h", 0.5, 0.5, 0.3238], ["Ni", "2g", 0, 0, 0.2354], ["Ni", "2g", 0, 0, 0.4118]]}}, "values": {"formation_energy_eV_per_atom": -0.341, "energy_above_hull_meV_per_atom": 40, "cohesive_energy_eV_per_atom": 4.63, "band_gap_eV": 0.0, "states_at_fermi_level_per_eV_per_atom": 0.87, "unenhanced_sommerfeld_coefficient_mJ_per_K2_per_mol_of_atoms": 2.06, "density_g_per_cm3": 5.02, "volume_Å3_per_atom": 18.15, "magnetic_order": "none", "dimensions_of_bonding": 3, "is_polar": false, "nearest_neighbours_Å": {"Sc–Ni": 2.71, "Y–Y": 3.18}, "neighbours": {"Y": "4 Y at 3.18 Å and 8 Sc at 3.58 Å [distorted cuboctahedron]", "Sc1": "8 Ni at 2.73 Å and 6 Sc (2 at 3.12 and 4 at 3.18 Å)", "Sc2": "4 Ni at 2.71 Å, 5 Sc (1 at 3.09 and 4 at 3.18 Å) and 4 Y at 3.58 Å", "Sc3": "8 Ni at 2.74 Å and 6 Sc (1 at 3.09, 1 at 3.12 and 4 at 3.18 Å)", "Ni1": "8 Sc (4 at 2.71 and 4 at 2.74 Å) and 5 Ni (1 at 3.14 and 4 at 3.18 Å)", "Ni2": "8 Sc (4 at 2.73 and 4 at 2.74 Å) and 6 Ni (1 at 3.11, 1 at 3.14 and 4 at 3.18 Å)"}, "lowest_mixture_of_other_formulas": [{"formula": "ScNi", "space_group": "Pm-3m", "share_of_atoms": 0.6, "formation_energy_eV_per_atom": -0.466, "structure_is_from": "the Materials Project"}, {"formula": "Sc2Ni", "space_group": "Pnma", "share_of_atoms": 0.3, "formation_energy_eV_per_atom": -0.337, "structure_is_by_analogy": true}, {"formula": "Y", "share_of_atoms": 0.1}], "energy_above_that_mixture_meV_per_atom": 40}, "notes_on_the_results": {"notes": ["The relaxed crystal is itself among the listed phases, one from Alexandria.", "No lower state came from starting with parallel or opposed spins. The first, coarse run had moments, which died in the relaxation."]}, "run_times": {"relaxation_and_ground_state": ["The learned potential PET-OMat, first guess at the structure, which DFT may not use (10 atoms): 8 s on 4 vCPUs (AMD EPYC).", "r²SCAN single point, 15 runs (10 atoms): from 7 s (196 k-points, light settings) to 38 s (196 k-points, spin-polarised, light settings) on 4 vCPUs (AMD EPYC), summing to 5.7 min.", "r²SCAN single point, 5 runs (20 atoms, spin-polarised, light settings): from 14 s to 24 s (both of those: 98 k-points) on 16 vCPUs (AMD EPYC), summing to 91 s.", "r²SCAN relaxation, 3 runs (10 atoms): from 9 s (484 k-points, 4 steps) to 18 s (256 k-points, spin-polarised, 5 steps) on 16 vCPUs (AMD EPYC), summing to 40 s.", "r²SCAN single point with band energies (10 atoms, 288 k-points, bands at 151 k-points): 11 s on 16 vCPUs (AMD EPYC).", "Together these used 61 vCPU-minutes."]}}